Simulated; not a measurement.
{"title": "A matched pair for the selective deposition of Mo: MoCl₅, with Si(nPr)(OMe)₃ as the inhibitor, on oxidised Mo and on SiO₂", "precursor": "MoCl₅ [molybdenum pentachloride]", "inhibitor": "Si(nPr)(OMe)₃ [trimethoxy(propyl)silane]", "co-reactant": "H₂ [hydrogen]", "series": ["Selective deposition: MoCl₅ [molybdenum pentachloride], after Si(nPr)(OMe)₃ [trimethoxy(propyl)silane], on two surfaces. The first is each member in turn, and the second is amorphous SiO₂ with 4.1 OH per nm²", "Selective deposition: MoCl₅ [molybdenum pentachloride], after each inhibitor, on two surfaces. The first is amorphous MoO₃ with 4.1 OH per nm² (a model of molybdenum's native oxide), and the second is amorphous SiO₂ with 4.1 OH per nm²"], "method": "Plane-wave PAW DFT, on periodic slabs. Learned potentials quenched any glass and proposed the poses and paths, and r²SCAN+rVV10 refined the lowest, so it gives the structures, bond lengths and charges. The other functionals' energies are single points on those structures, with hybrids only where the slab has a gap. A lower pose or path may exist, and only a few sorts of first reaction were searched. On a layer those were up to three sorts at what is left of the surface, and one attack on the inhibitor.", "known_errors": "Such calculations failed our test of whether they predict a measured selectivity. A kinetic rule, which we fixed beforehand, turned their energies into a call of growth on one surface, on the other, or with no selectivity. It was right for 22 of 50 published cases (44%), where always saying “no selectivity” is right for 25. Of the 25 selective cases it got 6 and had 3 backwards, and it called 9 of the other 25 selective. Where all the functionals agreed it was right for 19 of 38. On 24 further cases it got 11, as does that same guess. This tests the slabs, the energies and that rule together, and says nothing of any one energy's accuracy. The simpler comparisons of rates that are given here weren't tested themselves, and neither they nor the methods' agreement should be read as a forecast of whether or where a film grows. Each surface is one small, ideal patch, which is taken to stay as it is. A rate is that of the most reactive site that was found, however scarce, so a face with few such sites can seem as reactive as one with many. Steps, grain boundaries, dirt, later reactions, the precursor's decomposition in the gas and the growth of nuclei are left out, so a ratio of first steps' rates isn't a film's selectivity. This method's transition states missed our check against measurements: r²SCAN+rVV10 put 18 of 19, mostly of small molecules on silicon and metals, lower against the gas than experiments do, and was off by 0.38 eV on average (76% of their mean size, or 3.7 decades in a rate at 250 °C), and rev-vdW-DF2 by 0.30 eV (59%). A second check judged r²SCAN+rVV10's mean errors by pass marks that we fixed beforehand. Its measurements are mostly of small molecules, and its desorptions mostly of weakly bound ones, near 200 K. The 55 free-energy barriers to desorption from metals were 22% off, mostly too high, which passes, but is no better than guessing one value for all (rev-vdW-DF2 was 30% off, mostly too low, and misses). Without Au and Ag r²SCAN+rVV10's error is 32%, which would miss. The 31 on bare oxides and graphite were 18% off, which passes (rev-vdW-DF2 was 29% off, and misses). The 20 prefactors of desorption were 1.5 decades off, mostly too high, which only just passes, but is no better than guessing one value for all. The 16 free-energy barriers to a first reaction on metals were 26% off, mostly too low, which misses (rev-vdW-DF2 was 26% off, mostly too low, and misses). The 14 free-energy barriers to a layer's decomposition on metals were 51% off, mostly too high, which misses, and is no better than guessing one value for all (rev-vdW-DF2 was 50% off, and misses). The worst was four times too high, in a perfect layer that left its fragments no free site, and 3 more layers gave no value. The 10 chances that a precursor reacts at a collision were 4.2 decades off, too high in 8, which misses, and is no better than guessing one value for all (rev-vdW-DF2 was 4.0 decades off, too high in 8, and misses). About half of those references are our estimates from the dose that saturates a face, whereas the calculation is for its best site. The 12 chances that H₂ or CH₄ reacts at a collision with a metal were 1.6 decades off, too high in 12, which passes (rev-vdW-DF2 was 1.0 decades off, too high in 10, and passes). The 43 full layers' densities were 27% off, which misses. On metals the outcome was right for 42 of 43 molecules that react on heating, and 18 of 27 that leave whole, which misses. Another 5 of its slowest cases hadn't ended. No rate was checked for a precursor of Mo, Ru or Hf, on a native oxide, or for any precursor on a layer. The SiO₂ slab isn't in its lowest form. The values here count from the slab as it was prepared, unless they say otherwise.", "definitions": "Energies are electronic ones, in eV, with no zero-point term. A binding energy, a top and a reaction energy count from the surface and the molecule apart, and are negative where they lie lower. A reaction's top is its highest saddle, or what stands in for one, and its products may lie higher still. Its barrier is that top above the whole molecule's bound state, as it's given. No barrier was searched between that state and the gas or a path's start, so the desorption barrier is taken as the binding's size. A reaction's values are those of the site where its path was followed, and its product may lie lower at another. A table of the fastest reaction's rates takes each method's own fastest at each temperature. But on a layer each reaction's way in from the gas was followed too, and gives the top where it's the harder step. A layer's loss counts from the intact layer, with any co-reactant apart. It's that of one of the better-held molecules, so a weaker one may go sooner, and the last ones later. A method that has no value for it is given r²SCAN+rVV10's in the fates. Those and the uptakes are a freshly dosed layer's, before any co-reactant. A star marks what is bound to the surface, and ·H a molecule or ligand that has taken up a hydrogen.", "rates": {"about": "Rates are by transition-state theory, from each named method's energies on r²SCAN+rVV10's structures, with a value for each temperature. The spread is the range of the methods' logarithms. rev-vdW-DF2 and optB88-vdW are close kin, so their agreement shows little. Gases are ideal, with their translation, rigid rotation, symmetry number and spin. Calculated vibrations are r²SCAN+rVV10's harmonic ones, of the whole molecule and of the surface's light atoms that it engages. A small imaginary one counts as real, and any under 50 cm⁻¹ is raised to that. Vibrations from the clean face are r²SCAN+rVV10's harmonic ones for the same sort of state without the inhibitor, so they leave out any entropy that crowding takes. Estimated vibrations come from a rule of ours, which turns a gas's rigid motions into soft vibrations and is fitted to calculated ones, so their prefactors are only typical ones. On 919 calculated states, most of them outside that fit, it misses the free energy's thermal part by 12% on average (about 13-fold in a rate at 280 °C), and by far more with bulky ligands, so it's shifted to match a like calculated state where there is one. Every site is taken to cover 0.2 nm², to match the calculated one, to ignore its neighbours and to trap each molecule that strikes it while it's empty. Desorption follows from that by detailed balance. “At once” marks a constant over kT/h, about 10¹³ s⁻¹, where this theory fails and no spread is given. A reaction's rate is how fast an unreacted site is converted for good, if that were its only reaction. A product can fall back until its by-product leaves, or until a further step uses it up, which is assumed to take a second. Only the time that a site spends unreacted is counted, so a rate can exceed that step's. A layer's group that leaves as a molecule counts as lost only once it's in the gas. The rate includes the wait for a molecule, so it can't exceed the collisions, and methods that all reach that limit may still differ on the barrier. Tunnelling, other conformers and a weakly bound molecule's free gliding are left out, so the spread isn't the whole error. These are single steps on an ideal face, and not rates of growth.", "celsius": [250, 400, 550], "pressures_Pa": {"inhibitor": 100, "co-reactant": 100}}, "surfaces": {"oxidised Mo": {"is": "amorphous MoO₃ with 4.1 OH per nm² (a model of molybdenum's native oxide)", "note": "This is one patch of 1.5 nm² of one glass, whose sites differ from each other and from other patches'. It has a hollow about 5 Å deep. All of its Mo is Mo(VI), where a real native oxide has lower oxides and the metal beneath it, which can take or give electrons.", "slab's_band_edges_from_the_vacuum_eV": {"r²SCAN+rVV10": {"highest_filled": -8.36, "lowest_empty": -6.07}, "HSE06-D3(BJ)": {"highest_filled": -9.15, "lowest_empty": -5.84}}}, "SiO₂": {"is": "amorphous SiO₂ with 4.1 OH per nm²", "note": "This is one patch of 1.5 nm² of one glass, whose sites differ from each other and from other patches'. It has strained small rings, and hollows about 5 Å deep.", "slab's_band_edges_from_the_vacuum_eV": {"r²SCAN+rVV10": {"highest_filled": -8.15, "lowest_empty": -1.93}, "HSE06-D3(BJ)": {"highest_filled": -9.09, "lowest_empty": -1.75}}}}, "precursor_on_the_clean_surfaces": {"oxidised Mo": {"cell": "1.46 nm², 105 atoms before the gas, 1×1 k-points and 540 eV", "doubts": ["Some of these results are doubtful; see the notes after them."], "whole_molecule": {"held_by": "1 bond between its Mo and the face's O and 2 hydrogen bonds between its Cl and the face's H", "shortest_distances_Å": {"its Mo to the face's O": 2.08, "its Cl to the face's H": 2.13}, "its_most_stretched_bond": "Mo–Cl, by 7%", "bader_charge_of_the_bound_molecule_e": 0.04, "binding_energy_eV": {"r²SCAN+rVV10": -1.14, "rev-vdW-DF2": -1.0, "optB88-vdW": -1.2, "HSE06-D3(BJ)": -0.95, "spread": "0.25 eV (22%)"}, "vibrations": "calculated", "desorption": {"log10_prefactor_per_second_at_400_C": 17.2, "log10_rate_constant_per_second": {"r²SCAN+rVV10": [7.4, 9.6, 11.0], "rev-vdW-DF2": [8.7, 10.7, 11.8], "optB88-vdW": [6.8, 9.2, 10.6], "HSE06-D3(BJ)": [9.3, 11.1, 12.2], "spread": [2.5, 1.9, 1.6]}}}, "fastest_reaction_by_r²SCAN+rVV10_at_400_C": {"equation": "O–H* + MoCl₅ → O–MoCl₄* + HCl, with that O pulled off the face", "doubts": ["Some of these results are doubtful; see the notes after them."], "sort": "exchange of its Cl with the face's O–H", "lengths_at_its_top_Å": {"O–H, parting": 2.06, "H–Cl, forming": 1.31, "Mo–O, forming": 1.81}, "reaction_energy_with_the_by_product_in_the_gas_eV": {"r²SCAN+rVV10": -0.78, "rev-vdW-DF2": -0.79, "optB88-vdW": -0.9}, "vibrations": "calculated and estimated", "log10_prefactor_per_second_at_400_C": 13.0, "notes_on_the_results": {"doubts": ["A constrained structure stands in for its transition state, so its rate is rough."]}}, "other_reactions": [{"equation": "MoCl₅ → MoCl₄* + Cl*", "doubts": ["Some of these results are doubtful; see the notes after them."], "r²SCAN+rVV10": {"reaction_energy_eV": -1.24}, "notes_on_the_results": {"doubts": ["Its top is a constrained structure, and no saddle.", "At 400 °C its product mostly falls back.", "Its reaction energy is that of a lower form of the product, to which no way was calculated."]}}], "notes_on_the_results": {"doubts": ["D3's coefficients for Mo switch near these structures, by a step of about 0.18 eV for each such atom, so HSE06-D3(BJ)'s values are less sure."]}}, "SiO₂": {"cell": "1.45 nm², 101 atoms before the gas, 1×1 k-points and 540 eV", "whole_molecule": {"held_by": "1 bond between its Mo and the face's O and 1 hydrogen bond between its Cl and the face's H", "shortest_distances_Å": {"its Mo to the face's O": 2.28, "its Cl to the face's H": 2.11}, "bader_charge_of_the_bound_molecule_e": -0.04, "binding_energy_eV": {"r²SCAN+rVV10": -1.08, "rev-vdW-DF2": -0.9, "optB88-vdW": -1.18, "HSE06-D3(BJ)": -1.15, "spread": "0.28 eV (26%)"}, "vibrations": "calculated", "desorption": {"log10_prefactor_per_second_at_400_C": 17.6, "log10_rate_constant_per_second": {"r²SCAN+rVV10": [8.3, 10.4, 11.7], "rev-vdW-DF2": [11.7, 12.8], "optB88-vdW": [7.4, 9.7, 11.1], "HSE06-D3(BJ)": [7.6, 9.9, 11.3]}}}, "fastest_reaction_by_r²SCAN+rVV10_at_400_C": {"equation": "O–H* + MoCl₅ → O–MoCl₄* + HCl", "doubts": ["Some of these results are doubtful; see the notes after them."], "sort": "exchange of its Cl with the face's O–H", "lengths_at_its_top_Å": {"O–H, parting": 1.83, "H–Cl, forming": 1.31, "Mo–O, forming": 1.96}, "reaction_energy_with_the_by_product_in_the_gas_eV": {"r²SCAN+rVV10": -0.2, "rev-vdW-DF2": -0.15, "optB88-vdW": -0.4, "HSE06-D3(BJ)": -0.35, "spread": "0.25 eV (125%)"}, "the_same_with_the_product_settled_to_a_lower_form_which_the_rates_do_not_use_eV": {"r²SCAN+rVV10": -0.67, "rev-vdW-DF2": -0.5, "optB88-vdW": -0.65, "HSE06-D3(BJ)": -0.72, "spread": "0.22 eV (33%)"}, "desorption_barrier_of_the_by_product_eV": {"r²SCAN+rVV10": 0.34, "rev-vdW-DF2": 0.31, "optB88-vdW": 0.4, "HSE06-D3(BJ)": 0.37, "spread": "0.09 eV (26%)"}, "vibrations": "calculated", "log10_prefactor_per_second_at_400_C": 13.3, "notes_on_the_results": {"doubts": ["Another proposed path, which might be lower, came to nothing in DFT."]}}, "other_reactions": [{"equation": "MoCl₅ → MoCl₄* + Cl*", "no_result": "DFT followed it, but its top, its product or its rate was unsound, so its values are left out. As calculated it wasn't clearly faster than those that are given, though it might be."}]}}, "inhibitor_on_the_clean_surfaces": {"oxidised Mo": {"cell": "1.46 nm², 105 atoms before the gas, 1×1 k-points and 540 eV", "doubts": ["Some of these results are doubtful; see the notes after them."], "whole_molecule": {"held_by": "1 hydrogen bond between its O and the face's H", "shortest_distances_Å": {"its O to the face's H": 1.52}, "bader_charge_of_the_bound_molecule_e": 0.09, "binding_energy_eV": {"r²SCAN+rVV10": -1.1, "rev-vdW-DF2": -0.98, "optB88-vdW": -1.21, "HSE06-D3(BJ)": -1.09, "ωB97M-V": -1.04, "spread": "0.23 eV (21%)"}, "vibrations": "calculated", "desorption": {"log10_prefactor_per_second_at_400_C": 19.5, "log10_rate_constant_per_second": {"r²SCAN+rVV10": [12.1, "at once"], "rev-vdW-DF2": [11.1, 13.0, "at once"], "optB88-vdW": [8.9, 11.3, 12.7], "HSE06-D3(BJ)": [10.1, 12.2, "at once"], "ωB97M-V": [10.5, 12.6, "at once"]}}}, "fastest_reaction_by_r²SCAN+rVV10_at_400_C": {"equation": "O–H* + Si(nPr)(OMe)₃ → O–Si(nPr)(OMe)₂* + MeOH", "doubts": ["Some of these results are doubtful; see the notes after them."], "sort": "exchange of its OMe with the face's O–H", "lengths_at_its_top_Å": {"O–H, parting": 2.19, "Si–O, parting": 2.04, "H–O, forming": 0.97, "Si–O, forming": 1.83}, "barrier_eV": {"rev-vdW-DF2": 0.98}, "reaction_energy_with_the_by_product_in_the_gas_eV": {"r²SCAN+rVV10": -0.41, "rev-vdW-DF2": -0.33, "optB88-vdW": -0.56, "HSE06-D3(BJ)": -0.59, "spread": "0.26 eV (63%)"}, "desorption_barrier_of_the_by_product_eV": {"r²SCAN+rVV10": 0.43, "rev-vdW-DF2": 0.33, "optB88-vdW": 0.46, "HSE06-D3(BJ)": 0.3, "spread": "0.16 eV (37%)"}, "vibrations": "calculated", "log10_prefactor_per_second_at_400_C": 11.9, "notes_on_the_results": {"doubts": ["Another proposed path, which might be lower, came to nothing in DFT."]}}, "other_reactions": [{"equation": "Si(nPr)(OMe)₃ → Si(nPr)(OMe)₂* + OMe*", "doubts": ["Some of these results are doubtful; see the notes after them."], "notes_on_the_results": {"doubts": ["Its top is a constrained structure, and no saddle.", "At 400 °C its product mostly falls back."]}}], "notes_on_the_results": {"doubts": ["D3's coefficients for Mo switch near these structures, by a step of about 0.18 eV for each such atom, so HSE06-D3(BJ)'s values are less sure."]}}, "SiO₂": {"cell": "1.45 nm², 101 atoms before the gas, 1×1 k-points and 540 eV", "whole_molecule": {"held_by": "2 hydrogen bonds between its O and the face's H", "shortest_distances_Å": {"its O to the face's H": 1.68}, "bader_charge_of_the_bound_molecule_e": 0.07, "binding_energy_eV": {"r²SCAN+rVV10": -1.42, "rev-vdW-DF2": -1.36, "HSE06-D3(BJ)": -1.54, "ωB97M-V": -1.47}, "vibrations": "calculated", "desorption": {"log10_prefactor_per_second_at_400_C": 20.3, "log10_rate_constant_per_second": {"r²SCAN+rVV10": [7.8, 10.6, 12.4], "rev-vdW-DF2": [8.5, 11.1, 12.8], "optB88-vdW": [5.2, 8.5, 10.7], "HSE06-D3(BJ)": [6.7, 9.7, 11.6], "ωB97M-V": [7.4, 10.3, 12.1], "spread": [3.3, 2.6, 2.1]}}}, "fastest_reaction_by_r²SCAN+rVV10_at_400_C": {"equation": "O–H* + Si(nPr)(OMe)₃ → O–Si(nPr)(OMe)₂* + MeOH", "sort": "exchange of its OMe with the face's O–H", "lengths_at_its_top_Å": {"O–H, parting": 1.36, "Si–O, parting": 1.78, "H–O, forming": 1.08, "Si–O, forming": 2.09}, "barrier_eV": {"r²SCAN+rVV10": 1.37, "rev-vdW-DF2": 1.32, "optB88-vdW": 1.45, "HSE06-D3(BJ)": 1.47, "ωB97M-V": 1.46, "spread": "0.15 eV (11%)"}, "reaction_energy_with_the_by_product_in_the_gas_eV": {"r²SCAN+rVV10": -0.9, "rev-vdW-DF2": -0.85, "optB88-vdW": -1.02, "HSE06-D3(BJ)": -1.0}, "desorption_barrier_of_the_by_product_eV": {"r²SCAN+rVV10": 0.4, "optB88-vdW": 0.43, "HSE06-D3(BJ)": 0.33, "ωB97M-V": 0.39}, "vibrations": "calculated", "log10_prefactor_per_second_at_400_C": 12.0}}}, "inhibitor_layers": {"oxidised Mo": {"form": "a layer of SiC₅H₁₃O₂ and CH₃O from Si(nPr)(OMe)₃, held by Si–O bonds (Si(nPr)(OMe)₃ → SiC₅H₁₃O₂* + CH₃O*)", "doubts": ["Some of these results are doubtful; see the notes after them."], "molecules_in_the_cell": 2, "height_Å": 3.7, "bonds_to_the_face_of_its_largest_fragment": {"Si–O": {"for_each_molecule": 1.0, "mean_Å": 1.67}}, "share_of_the_face_hidden_from_above": 0.75, "widest_opening_from_above_Å": 2.5, "widest_opening_with_one_missing_Å": 7.3, "face's_protons_left_in_the_cell": {"O–H": 6}, "energy_of_adding_the_first_eV": {"r²SCAN+rVV10": -1.06, "rev-vdW-DF2": -0.92, "optB88-vdW": -1.27, "HSE06-D3(BJ)": -1.04, "ωB97M-V": -0.96, "spread": "0.35 eV (33%)"}, "notes_on_the_results": {"doubts": ["The relaxation of the cell with 2 molecules stopped with a force of 0.11 eV/Å.", "D3's coefficients for Mo switch near these structures, by a step of about 0.17 eV for each such atom, so HSE06-D3(BJ)'s values are less sure."]}}, "SiO₂": {"form": "a layer of SiC₅H₁₃O₂ from Si(nPr)(OMe)₃, held by Si–O bonds, in place of some of the face's H (Si(nPr)(OMe)₃ + H* → SiC₅H₁₃O₂* + CH₄O)", "molecules_in_the_cell": 4, "molecules_per_nm2": 2.8, "height_Å": 4.7, "bonds_to_the_face": {"Si–O": {"for_each_molecule": 1.0, "mean_Å": 1.64}}, "hydrogen_bonds": {"the face's O–H to its O": {"for_each_molecule": 0.2, "mean_Å": 1.66}}, "share_of_the_face_hidden_from_above": 0.97, "widest_opening_from_above_Å": 0.7, "widest_opening_with_one_missing_Å": 4.2, "face's_protons_left_in_the_cell": {"O–H": 2}, "energy_of_adding_the_first_eV": {"r²SCAN+rVV10": -0.97, "rev-vdW-DF2": -0.94, "optB88-vdW": -1.12, "HSE06-D3(BJ)": -1.1, "ωB97M-V": -1.0, "spread": "0.18 eV (19%)"}, "loss_by_heat": {"equation": "C₅H₁₃O₂Si* + H* → C₃H₈ + C₂H₆O₂Si*", "doubts": ["The step C₅H₁₃O₂Si* + H* → C₃H₈ + C₂H₆O₂Si* uses up a cell's 2 remaining acidic H, so by itself it can take at most 2 of its 4 molecules, and only thins the layer.", "Some of these results are doubtful; see the notes after them."], "top_eV": {"r²SCAN+rVV10": 2.6, "rev-vdW-DF2": 2.54, "optB88-vdW": 2.65, "HSE06-D3(BJ)": 2.67, "ωB97M-V": 2.79, "spread": "0.25 eV (10%)"}, "reaction_energy_with_the_by_product_in_the_gas_eV": {"r²SCAN+rVV10": -0.63, "rev-vdW-DF2": -0.66, "optB88-vdW": -0.49, "HSE06-D3(BJ)": -0.66, "ωB97M-V": -0.55, "spread": "0.17 eV (27%)"}, "vibrations": "calculated", "log10_rate_per_molecule_per_second": {"r²SCAN+rVV10": [-11.5, -6.1, -2.7], "rev-vdW-DF2": [-10.9, -5.7], "optB88-vdW": [-11.9, -6.5, -3.0], "HSE06-D3(BJ)": [-12.1, -6.6, -3.1], "ωB97M-V": [-13.3, -7.5, -3.8]}, "notes_on_the_results": {"doubts": ["A stretch of its way has no located saddle, and a higher one may lie there.", "The step C₅H₁₃O₃Si* + H* → C₅H₁₄O₃Si uses up a cell's 2 remaining acidic H, so by itself it can take at most 2 of its 4 molecules, and only thins the layer.", "The layer is crowded, in that its weakest molecule gains 0.3 eV less than a lone one in r²SCAN+rVV10. Any one molecule's loss can relieve that, so a fast loss may only thin the layer."]}}, "loss_by_H₂": {"equation": "C₅H₁₃O₂Si* + H₂ → C₅H₁₄O₂Si + H*", "doubts": ["Some of these results are doubtful; see the notes after them."], "top_eV": {"r²SCAN+rVV10": 2.55, "rev-vdW-DF2": 2.5, "optB88-vdW": 2.57, "HSE06-D3(BJ)": 2.55, "ωB97M-V": 2.64, "spread": "0.14 eV (5%)"}, "reaction_energy_with_the_by_product_in_the_gas_eV": {"r²SCAN+rVV10": 2.1, "rev-vdW-DF2": 1.87, "optB88-vdW": 2.33, "HSE06-D3(BJ)": 1.99, "ωB97M-V": 2.19, "spread": "0.46 eV (22%)"}, "vibrations": "calculated", "log10_rate_per_molecule_per_second": {"r²SCAN+rVV10": [-22.1, -16.5, -12.9], "rev-vdW-DF2": [-21.6, -16.1, -12.6], "optB88-vdW": [-22.2, -16.6, -13.0], "HSE06-D3(BJ)": [-22.1, -16.5, -12.9], "ωB97M-V": [-22.9, -17.1, -13.5], "spread": [1.0, 0.9]}, "notes_on_the_results": {"doubts": ["This is of H₂'s binding. No bound state of the whole molecule was found.", "The layer is crowded, in that its weakest molecule gains 0.3 eV less than a lone one in r²SCAN+rVV10. Any one molecule's loss can relieve that, so a fast loss may only thin the layer."]}}, "notes_on_the_results": {"doubts": ["By r²SCAN+rVV10 this form wouldn't be taken up in 100 s at 100 Pa and then stay for a second, between 100 and 300 °C, so the layer may not form."]}}}, "precursor_on_a_full_layer": {"oxidised Mo": "It wasn't calculated, since this layer isn't shown to stay at any of these temperatures, by any of the methods.", "SiO₂": {"note": "These take the layer as given, though r²SCAN+rVV10 doesn't show it to stay at 250 or 400 or 550 °C.", "cell": "1.45 nm², with 181 atoms in the slab and its layer, 1×1 k-points and a cutoff of 540 eV", "not_searched": ["The clean face's reaction MoCl₅ → MoCl₄* + Cl* wasn't searched here."], "whole_molecule": {"held_by": "no bond or hydrogen bond, going by distances", "shortest_distances_Å": {"its Cl to an inhibitor's H": 2.76}, "height_of_its_Mo_above_the_undisturbed_layer's_highest_heavy_atom_Å": 1.6, "bader_charge_of_the_bound_molecule_e": -0.02, "binding_energy_eV": {"r²SCAN+rVV10": -0.54, "rev-vdW-DF2": -0.48, "optB88-vdW": -0.68, "HSE06-D3(BJ)": -0.62, "spread": "0.20 eV (37%)"}, "vibrations": "estimated", "desorption": {"log10_rate_constant_per_second": {"r²SCAN+rVV10": [12.7, "at once", "at once"], "rev-vdW-DF2": ["at once", "at once", "at once"], "optB88-vdW": [11.4, 12.6, "at once"], "HSE06-D3(BJ)": [11.9, 13.0, "at once"]}}}, "log10_rate_of_the_fastest_reaction_per_site_per_second": {"r²SCAN+rVV10": [-18.3, -14.4, -11.8], "rev-vdW-DF2": [-19.6, -15.4, -12.7], "optB88-vdW": [-17.2, -13.5, -11.1], "HSE06-D3(BJ)": [-19.8, -15.5, -12.7], "spread": [2.6, 2.0, 1.6]}, "other_reactions": [{"equation": "O–H* + MoCl₅ → O–MoCl₄* + HCl", "doubts": ["Its way in between the inhibitors wasn't followed all the way from the gas, and may have a higher point."], "r²SCAN+rVV10": {"top_eV": 2.46, "reaction_energy_with_the_by_product_in_the_gas_eV": 1.54}, "notes_on_the_results": {"doubts": ["In DFT its products didn't keep the equation's bonds while they lay together on the surface, so only their energy apart is given."]}}]}}, "precursor_on_a_layer_with_one_molecule_missing": {"oxidised Mo": "It wasn't calculated, since this layer isn't shown to stay at any of these temperatures, by any of the methods.", "SiO₂": {"note": "These take the layer as given, though r²SCAN+rVV10 doesn't show it to stay at 250 or 400 or 550 °C.", "cell": "1.45 nm², with 161 atoms in the slab and its layer, 1×1 k-points and a cutoff of 540 eV", "not_searched": ["The clean face's reaction MoCl₅ → MoCl₄* + Cl* wasn't searched here."], "whole_molecule": {"held_by": "bonding of its Mo to the face's O", "shortest_distances_Å": {"its Mo to the face's O": 2.37}, "height_of_its_Mo_above_the_undisturbed_layer's_highest_heavy_atom_Å": -2.2, "bader_charge_of_the_bound_molecule_e": -0.08, "binding_energy_eV": {"r²SCAN+rVV10": -1.16, "rev-vdW-DF2": -0.99, "optB88-vdW": -1.34, "HSE06-D3(BJ)": -1.22, "spread": "0.35 eV (30%)"}, "vibrations": "estimated", "desorption": {"log10_prefactor_per_second_at_400_C": 18.0, "log10_rate_constant_per_second": {"r²SCAN+rVV10": [7.3, 9.7, 11.2], "rev-vdW-DF2": [8.9, 10.9, 12.2], "optB88-vdW": [5.5, 8.3, 10.1], "HSE06-D3(BJ)": [6.7, 9.2, 10.8], "spread": [3.4, 2.6, 2.1]}}}, "fastest_reaction_by_r²SCAN+rVV10_at_400_C": {"equation": "O–H* + MoCl₅ → O–MoCl₄* + HCl", "sort": "exchange of its Cl with the face's O–H", "lengths_at_its_top_Å": {"O–H, parting": 1.52, "H–Cl, forming": 1.36, "Mo–O, forming": 1.9}, "barrier_eV": {"r²SCAN+rVV10": 1.03, "rev-vdW-DF2": 1.06, "optB88-vdW": 1.04, "HSE06-D3(BJ)": 1.06, "spread": "0.03 eV (3%)"}, "top_eV": {"r²SCAN+rVV10": -0.13, "rev-vdW-DF2": 0.07, "optB88-vdW": -0.31, "HSE06-D3(BJ)": -0.16, "spread": "0.38 eV (292%)"}, "vibrations": "calculated and from the clean face and estimated", "log10_prefactor_per_second_at_400_C": 13.2}, "log10_rate_of_the_fastest_reaction_per_site_per_second": {"r²SCAN+rVV10": [0.1, -0.1, -0.3], "rev-vdW-DF2": [-1.8, -1.6], "optB88-vdW": [1.8, 1.2, 0.8], "HSE06-D3(BJ)": [0.4, 0.1, -0.1]}, "other_reactions": [{"equation": "O–[C₅H₁₃O₂Si]* + MoCl₅ → O–MoCl₄* + [C₅H₁₃O₂Si]Cl, where the inhibitor's group is in square brackets", "r²SCAN+rVV10": {"top_eV": 1.29}}]}}, "comparison": {"about": "These are calculated steps on ideal slabs, and no forecast of whether or where a film grows, even where the methods agree. A rule that we built on such steps called 22 of 50 published cases of selective deposition rightly (44%), where always saying “no selectivity” gets 25. What follows comes from the same states as the rates above. The precursor's uptake is how often an empty site gains it for at least a second. Where the bound molecule stays that long, every collision is assumed to count, less any that a calculated saddle before that state turns back. Otherwise it's the collisions times the chance of its likeliest reaction that leaves its central atom there. It has a range where a product can fall back or carry that atom off, or where the whole molecule, if it ignored its neighbours, would fill most sites but leaves within a second, as the further step that uses that state up takes a second or no time. Where r²SCAN+rVV10 has a by-product leave within that second, its calculated exit is the further step, and gives no range. By our own criterion the inhibitor stays where a lone molecule takes the layer's form within 100 s at 100 Pa, and then can't return to the gas within a second. A form that loses an H to a metal, or an acidic one to a bare metallic nitride's N or a metal's adsorbed O (whose hop to the metal is assumed), stays instead unless it's over 0.2 eV uphill in free energy, with that H adsorbed or gone as H₂ at 0.1 Pa, and always where we lack the H's energy. The layer is then taken to be complete, unless heat removes one of its molecules, or takes one over the top of a scission on a metal (other than a β hydrogen's), within a second, which may only thin it, and the precursor then has no rate. Nor has it where a form that wouldn't last crosses such a top, or loses one of two fragments other than H, sooner than it returns to the gas. Otherwise, where no form stays the surface is taken to be clean, though a few molecules may still break there, and where only another form does, whose layer wasn't calculated, the precursor has no rate. A layer is full by our own cut-off on what a further molecule gains, and a missing molecule's site is as it was before the inhibitor came. Further bonds, cross-links and reactions of a molecule's leftover ligands are left out, and only a few sorts of loss were searched. A form that has given off a by-product is assumed not to return, though on a hydroxylated oxide it might, by taking a neighbouring OH's proton.", "the_inhibitor's_fate": {"oxidised Mo": {"rev-vdW-DF2": ["doesn't stay", "doesn't stay", "doesn't stay"], "optB88-vdW": ["stays in another form", "stays in another form", "stays in another form"]}, "SiO₂": {"r²SCAN+rVV10": ["reacts too slowly to stay", "reacts too slowly to stay", "reacts too slowly to stay"], "rev-vdW-DF2": ["reacts too slowly to stay", "reacts too slowly to stay", "reacts too slowly to stay"], "optB88-vdW": ["stays", "stays", "reacts too slowly to stay"], "HSE06-D3(BJ)": ["reacts too slowly to stay", "reacts too slowly to stay", "reacts too slowly to stay"], "ωB97M-V": ["reacts too slowly to stay", "reacts too slowly to stay", "reacts too slowly to stay"]}}, "log10_of_the_precursor's_uptake_on_oxidised Mo_over_that_on_SiO₂": {"without the inhibitor": {"r²SCAN+rVV10": ["-1.7 to 1.0", "-1.3 to 1.5", "-1.0 to 1.5"], "rev-vdW-DF2": ["-1.5 to 1.9", "-1.1 to 2.2", "-0.9 to 2.0"], "optB88-vdW": ["-1.3 to 0.0", "-1.6 to 0.4", "-1.4 to 0.7"], "HSE06-D3(BJ)": ["-4.1 to -1.7", "-3.3 to -1.5", "-2.7 to -1.2"], "spread": [3.6, 3.7, 3.2]}}, "at_400_C": {"without the inhibitor": "By r²SCAN+rVV10, on oxidised Mo the precursor is taken up by reacting (O–H* + MoCl₅ → O–MoCl₄* + HCl, with that O pulled off the face), at very roughly 10^1 s⁻¹, or at very roughly 10^4 s⁻¹ if the product of another path (MoCl₅ → MoCl₄* + Cl*), which can fall back, is used up at once. On oxidised Mo the top is no saddle, so the rate is rough. On SiO₂ the precursor is taken up by reacting (O–H* + MoCl₅ → O–MoCl₄* + HCl), at about 10^2 s⁻¹. On SiO₂ that reaction may have an easier way than the one that is given, so the rate may be too low. Its calculated uptake is left undecided between the two by r²SCAN+rVV10, rev-vdW-DF2 and optB88-vdW, but at least tenfold faster on SiO₂ by HSE06-D3(BJ). It's over 1 s⁻¹ on both by r²SCAN+rVV10, rev-vdW-DF2 and optB88-vdW."}}}